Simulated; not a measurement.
{"formula": "Mg4NiAg", "space_group": "P4/mmm", "property": "optical response and colour of a metal", "method": {"name": "r²SCAN", "program": "dft", "known_error": "In our tests on 21 metals, its reflectance near 633 nm missed the measured one by 4 percentage points in the median, but by 19 to 28 in copper, TiN and AuAl₂, and in an earlier test by 38 in VN."}, "notes": ["The spectrum is that of independent particles, without local fields or spin–orbit coupling. The free electrons' damping isn't calculated, but taken as 0.1 eV. The transitions between bands are smeared by 0.1 eV, and their lifetimes, which would smooth peaks and dips, are left out.", "A reflectance is a flat surface's at normal incidence, and the colour is that of its mirror reflection in daylight. They and ε are means over polarisations. The film is free-standing and has that mean ε, and the sunlight is AM1.5G. The sphere is far smaller than the wavelength, and a value for a range is a mean over photon energy. The dip is the lowest clear local minimum from 390 to 750 nm, and its place is only rough.", "The lowest plasmon is taken as the first energy at which ε₁ rises through zero with an ε₂ under 2, or under 5 if that zero is sharp. The strongest peak of energy loss can lie far higher. Over 8 eV ε₁ often grazes zero, so the plasmon can be many eV wide, and another zero could have counted. Its energy hasn't been tested against measurement."], "structure": {"cell": {"a": 3.2, "c": 10.462}, "sites": [["Mg", "2g", 0, 0, 0.338], ["Mg", "2h", 0.5, 0.5, 0.134], ["Ni", "1a", 0, 0, 0], ["Ag", "1d", 0.5, 0.5, 0.5]], "relaxed_in": "r²SCAN", "starting_structure": "a calculated one from the Alexandria database"}, "values": {"unscreened_plasma_energy_of_free_electrons_eV": 6.68, "least_unscreened_plasma_energy_over_polarisations_eV": 6.53, "polarisation_of_plasmon_and_onset": "none, as they are those of the mean ε", "lowest_plasmon_eV": 11.02, "interband_onset_eV": null, "reflectance_percent": {"450 nm": 73, "550 nm": 69, "633 nm": 65, "650 nm": 63}, "permittivity_at_633_nm": {"ε1": -8.8, "ε2": 27}, "dip_in_reflectance": {"wavelength_nm": 720, "reflectance_percent": 59}, "interband_ε2": {"0.5 eV": 51, "0.75 eV": 26, "1 eV": 15, "1.25 eV": 12, "1.5 eV": 19, "2 eV": 26, "3 eV": 8.4, "5 eV": 2.3}, "plasmonic_quality_−ε1/ε2_at_633_nm": 0.32, "colour_CIELAB": {"L*": 86, "a*": 0, "b*": -4, "C*": 4}, "sunlight_absorbed_by_an_opaque_piece_percent": 27, "daylight_through_a_10_nm_film_percent": 18, "width_of_hyperbolic_range_eV": 0.0, "absorption_of_a_small_sphere_in_water_um2_per_um3": {"400 to 700 nm": 12, "700 to 1350 nm": 5.4}, "mean_interband_ε2_from_800_to_2500_nm": 21}, "ground_state": {"method": "r²SCAN", "program": "dft", "energy_above_hull_meV_per_atom": 41, "magnetic_order": "none"}, "notes_on_the_results": {"notes": ["The free electrons' plasma energy is 6.68 eV (6.8 across c and 6.5 along c). With the transitions between bands, the lowest plasmon lies at 11.02 eV, where the mean ε₁ rises through zero and ε₂, with the free electrons' part, is 0.74.", "Up to 8 eV, the mean ε₂ of the transitions between bands has a local peak of 27 at 2.0 eV. It is already over 1 at 0.3 eV, the lowest energy that is looked at, so no onset is given. A clear window, in which it stays under 1 just above the plasmon, is looked for only where the plasmon lies under 5 eV.", "At 633 nm, depending on the polarisation, it reflects 62% across c and 71% along c, a contrast of 9 points.", "The absorption of a small sphere of it in water has no strong, clear peak between 0.5 and 5 eV, but rises to 229 μm² per μm³ by 5 eV. The sphere's plasmon needs ε₁ near −3.5 and a small ε₂."]}, "run_times": {"this_property": ["r²SCAN single point with independent-particle optics (6 atoms, 588 k-points, 147-point k-mesh for the optics, 77 bands, k·p interpolation between the k-points): 46 s on 4 vCPUs (AMD EPYC)."]}}